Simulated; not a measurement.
{"formula": "AgCu2SnF8", "space_group": "C2/m", "property": "orbital make-up of the electronic states", "method": {"name": "r²SCAN+U (U = 3 eV on Cu), with Löwdin's projections of the states", "program": "our DFT code", "known_error": "In our tests on eleven compounds of Cr to Ni, VASP's U, which acts on other orbitals than our DFT code's, gave the d states 1 to 9 points more of the valence edge, in one made the lowest empty state another band's, and moved the d states' centre up by up to 0.4 eV and the anion's p down by up to 0.6 in the five where those were compared, while another choice of orbitals often changes a share by 10 to 60% of itself."}, "notes": ["Our DFT code projects the states on free atoms' orbitals, made orthogonal by Löwdin's method, and our own script averages over energy, so counts and shares are approximate.", "A shell's centre is the mean energy of the middle 80% of its filled states, over all its element's atoms, and its marks are the means around their 10% and 90% points. Its count includes its share of the bonds, so a formally empty shell has one too.", "What a shell has below the lowest energy that is counted, as in the 2s bands of N, O and F, is left out, so its count can be short.", "Energies are from the Fermi level, and states are counted down to −12 eV, or −17 for Sn 5s. A shell may have gaps between its marks, so its centre is a mean and needn't be a level. Weight in a distant band can pull a mark far out, and the centre too.", "The U lowers the filled states of the shell that it acts on and raises the empty ones, so these figures depend on its size.", "Densities of states are of both spins, and are converged to about 5%, except beside narrow peaks and in dips. Those at the Fermi level are averaged over about 0.1 eV, so beside a steep edge they take in its tail.", "The rest of the states lies in shells that aren't named, such as most elements' outer s, or in no orbital, as between the atoms. Most metals' empty p shells aren't projected on, so their neighbours' counts and shares take in part of that weight.", "These states are calculated without spin–orbit coupling, which would split Sn 5p.", "The remaining notes are on the crystal's structure and ground state.", "r²SCAN+U can choose the wrong magnetic order, or give one to a crystal that really has none."], "caution": "The crystal's structure or ground state is in some doubt; see the notes after the results.", "values": {"filled_shells": {"Ag 4d": {"electrons_per_atom": 9.9, "centre_eV": -2.21, "lower_mark_eV": -3.7, "upper_mark_eV": -1.5}, "Cu 3d": {"electrons_per_atom": 9.5, "centre_eV": -2.94, "lower_mark_eV": -5.5, "upper_mark_eV": -1.9}, "Sn 5s": {"electrons_per_atom": 0.5, "centre_eV": -10.02, "lower_mark_eV": -10.1, "upper_mark_eV": -7.0}, "Sn 5p": {"electrons_per_atom": 0.7, "centre_eV": -7.63, "lower_mark_eV": -8.2, "upper_mark_eV": -5.4}, "F 2p": {"electrons_per_atom": 5.7, "centre_eV": -5.95, "lower_mark_eV": -7.8, "upper_mark_eV": -4.0}}, "states_at_the_fermi_level_per_eV_per_atom": 0.51, "mean_states_per_eV_per_atom_in_ranges_from_the_fermi_level": {"−1.5 to 0 eV": 0.17, "−0.3 to 0 eV": 0.27, "0 to 0.3 eV": 0.29, "0 to 1.5 eV": 0.075}, "shares_at_the_fermi_level_percent": {"Cu 3d": 79, "F 2p": 13, "Ag 4d": 2, "Sn 5s": 1, "the rest": 5}, "states_at_the_fermi_level_per_eV_per_atom_of_its_element": {"Ag 4d": 0.1, "Cu 3d": 2.44, "Sn 5s": 0.046, "Sn 5p": 0.02, "F 2p": 0.1}}, "structure": {"cell": {"a": 7.09, "b": 6.799, "c": 7.127, "beta": 100.35}, "sites": [["Ag", "2a", 0, 0, 0], ["Cu", "4i", 0.4762, 0, 0.7761], ["Sn", "2c", 0, 0, 0.5], ["F", "4i", 0.2846, 0, 0.5319], ["F", "4i", 0.3199, 0, 0.0042], ["F", "8j", 0.0189, 0.2023, 0.7016]], "relaxed_in": "r²SCAN+U (U = 3 eV on Cu)", "starting_structure": "a calculated one from the Alexandria database"}, "ground_state": {"method": "r²SCAN+U", "program": "our DFT code", "energy_above_hull_meV_per_atom": 106, "magnetic_order": "ferromagnetic"}, "notes_on_the_results": {"notes": ["Within 1.5 eV of the Fermi level the density of states, per eV and atom and averaged over about 0.1 eV, is highest (0.61) at −1.30 eV. It stays above half of that from −1.43 to −1.18 eV. Unaveraged, it is under 0.002, as in a gap or a very light band, from about −1.07 to −0.27 eV.", "The remaining notes are on the crystal's structure and ground state.", "The electrons with a U may settle in several states, and this is the lowest that a search found in this cell.", "The ground state's Fermi level lies about 0.3 eV above a gap of about 0.9 eV, with 1 electron between them for every 12 atoms, and about 0.2 eV below a gap of about 0.4 eV, with 1 hole between them for every 12 atoms.", "The crystal comes out as a metal with its U, which suits insulators: a U favours moments, and an order of charges or orbitals that would open a gap can be missed."]}, "run_times": {"this_property": ["Our DFT code, r²SCAN+U single point with density of states (12 atoms, 245 k-points, 1,960-point k-mesh for the density of states, spin-polarised): 67 s on 16 vCPUs (AMD EPYC)."]}}